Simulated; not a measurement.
{"formula": "Cs4CaNi3F12", "space_group": "R-3m", "property": "band gap", "method": {"name": "HSE06, without phonons or spin–orbit coupling", "program": "dft", "known_error": "In our tests on 44 magnetic insulators of 3d metals, HSE06 missed the measured gap, mostly an edge of absorption, by 0.7 eV on average, and was usually too wide."}, "notes": ["Excitations within a partly filled d shell can absorb light far below this gap.", "Coordinates of k are in the reciprocal axes of the conventional cell.", "The remaining notes are on the crystal's structure and ground state.", "r²SCAN+U can choose the wrong magnetic order, or give one to a crystal that really has none."], "caution": "The crystal's structure or ground state is in some doubt; see the notes after the results.", "structure": {"cell": {"a": 6.222, "c": 30.075}, "sites": [["Cs", "6c", 0, 0, 0.1307], ["Cs", "6c", 0, 0, 0.285], ["Ca", "3a", 0, 0, 0], ["Ni", "3b", 0, 0, 0.5], ["Ni", "6c", 0, 0, 0.4102], ["F", "18h", 0.1414, 0.8586, 0.4564], ["F", "18h", 0.1583, 0.8417, 0.6248]], "relaxed_in": "r²SCAN+U (U = 2.4 eV on Ni)", "starting_structure": "a calculated one from the Materials Cloud three-dimensional crystals database, as copied in the data set Massive Atomic Diversity"}, "values": {"band_gap_eV": 6.34, "gap_type": "direct", "valence_top_at": "zone-boundary point k = (0, 0.5, 1)", "conduction_bottom_at": "zone-boundary point k = (0, 0.5, 1)", "least_direct_gap_eV": 6.34, "sizes_of_the_largest_moments_within_atomic_spheres_μB": {"Ni": 1.76}}, "ground_state": {"method": "r²SCAN+U", "program": "dft", "energy_above_hull_meV_per_atom": 0, "band_gap_eV": 5.21, "magnetic_order": "ferromagnetic", "kind_of_order_is_decided_in_this_method": false}, "notes_on_the_results": {"notes": ["Both edges belong to the minority spin.", "The remaining notes are on the crystal's structure and ground state.", "The magnetic order is undecided, since the lowest states are too close to rank with confidence."]}, "run_times": {"this_property": ["HSE06 single point with band energies (20 atoms, 25 k-points, bands at 3 k-points, spin-polarised): 41 s on 16 vCPUs (AMD EPYC)."]}}